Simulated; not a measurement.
{"formula": "CuFeO2", "space_group": "R-3m", "property": "relaxed structure and ground state", "method": {"name": "vdW-DF-cx", "program": "VASP 6.6.1", "in_general": "The crystal is relaxed with density functional theory in VASP, a plane-wave PAW code, using vdW-DF-cx, a nonlocal van der Waals functional, with spin. DFT starts from a learned potential's guess (PET-MAD or PET-OMat) where that lies near the starting structure, and from the starting structure too where the guess goes far. A few collinear magnetic orders are tried wherever a moment survives, and the relaxation keeps the starting symmetry unless such an order lowers it. All this is at 0 K, for perfectly ordered crystals, without zero-point energy, spin–orbit coupling or a Hubbard U. VASP gives the energies, forces and stresses, and our own optimiser moves the atoms and the cell, with the stress corrected for the finite cutoff.", "caveats": ["This functional's exchange is a GGA's, which makes a magnetic insulator's gap far too narrow, or closes it. In our test rev-vdW-DF2 gave NiCl₂ 1.0 eV, where HSE06 gave 4.2.", "The ground state's runs didn't search the filling of the open d or f shell, so a state of lower energy, perhaps with a gap, may have been missed."]}, "notes": ["This functional's exchange is a GGA's, which makes a magnetic insulator's gap far too narrow, or closes it. In our test rev-vdW-DF2 gave NiCl₂ 1.0 eV, where HSE06 gave 4.2."], "caution": "Some of these results are doubtful; see the notes after them.", "structure": {"cell": {"a": 2.78, "c": 17.373}, "sites": [["Cu", "3a", 0, 0, 0], ["Fe", "3b", 0, 0, 0.5], ["O", "6c", 0, 0, 0.107]], "relaxed_in": "vdW-DF-cx", "starting_structure": "a measured one from the Crystallography Open Database", "before_relaxation": {"space_group": "R-3m", "cell": {"a": 3.035, "c": 17.166}, "sites": [["Cu", "3a", 0, 0, 0], ["Fe", "3b", 0, 0, 0.5], ["O", "6c", 0, 0, 0.104]]}}, "values": {"volume_Å3_per_atom": 9.69, "density_g_per_cm3": 6.48, "formation_energy_eV_per_atom": -1.029, "band_gap_eV": 0.0, "magnetic_order": "ferromagnetic", "net_spin_moment_μB_per_formula_unit": 1.0, "largest_atomic_spin_moment_μB": 0.91}, "measured": ["Measured at an unlisted temperature: a = 3.035 Å and c = 17.166 Å (Solid State Sciences 5, 1239, 2003; COD 1533117). The relaxed volume is 15.1% smaller. In the measured cell, the relaxed fractional coordinates put every atom within 0.06 Å of its measured place."], "notes_on_the_results": {"notes": ["Relaxed CuFeO₂: space group R-3m, 4 atoms in the primitive cell, 9.69 Å³ per atom, 6.48 g/cm³", "Neighbours: Cu has 2 O at 1.86 Å (180° apart) and 6 Cu at 2.78 Å. Fe has 6 O at 1.91 Å [FeO₆ octahedron, angles 87 to 93°]. O has 1 Cu at 1.86 Å and 3 Fe at 1.91 Å. The shortest Fe–Fe distance is 2.78 Å and Cu–Fe 3.31 Å.", "Formation energy: −1.029 eV per atom, from fcc Cu (space group Fm-3m), ferromagnetic bcc Fe (space group Im-3m) and O₂ molecules.", "Magnetism: undecided, since the lowest states are too close to rank with confidence. One has opposed spins and no net moment, and the results here are for another, which is ferromagnetic, with a net moment of 1.00 μB per formula unit (μ₀M = 0.301 T). The moments within atomic spheres, whose radii are about 0.4 of each atom's shortest bond and so grow with it, are Fe 0.91 μB.", "This is the lowest state found from 27 collinear starts. On one structure close to the final one, rougher runs with fewer k-points give the states these energies in meV per Fe, by the share of Fe–Fe pairs that are opposed: parallel, 0; none at 2.78 Å and all at 6.00 Å, +3.9; 2/3 at 2.78 Å and 2/3 at 6.00 Å, +85; 2/3 at 2.78 Å and 1/3 at 6.00 Å, +85. With each relaxed and with the full k-points, the best other state lies 5.1 meV per Fe higher.", "The Fe ions lie on a symmetry axis with their d level partly filled. Uniform strains that split it led to no clearly lower state, but no run started from a Jahn–Teller distortion that alternates from ion to ion. So vdW-DF-cx could have missed a gap that needs such a distortion, or an order of the orbitals or charges.", "Band gap (vdW-DF-cx): none, so it is a metal. The density of states at the Fermi level, averaged over about 0.1 eV, is 0.91 per eV per atom. Its spin polarisation is 100%, in favour of the minority spin. It is a half-metal: the majority spin has a gap of 0.65 eV, with the Fermi level 0.55 eV above the gap's lower edge."]}, "run_times": {"this_calculation": ["VASP, vdW-DF-cx single point, 30 runs: from 22 s (4 atoms, 432 k-points, light settings) to 4.2 min (8 atoms, 1,568 k-points, spin-polarised) on 16 vCPUs, summing to 31 min.", "VASP, vdW-DF-cx single point, 6 runs (16 atoms, spin-polarised, light settings): from 2.2 min (108 k-points) to 14 min (400 k-points) on 32 vCPUs, summing to 29 min.", "The learned potential PET-OMat, finite-difference Hessian to precondition DFT's relaxation, 10 runs: from 7 s (4 atoms) to 11 s (8 atoms) on 4 vCPUs, summing to 87 s.", "VASP, vdW-DF-cx relaxation, 9 runs: from 72 s (4 atoms, 578 k-points, 3 steps) to 11 min (8 atoms, 540 k-points, spin-polarised, 3 steps) on 16 vCPUs, summing to 47 min.", "VASP, vdW-DF-cx relaxation (16 atoms, 120 k-points, spin-polarised, 4 steps): 12 min on 32 vCPUs (AMD EPYC).", "VASP, vdW-DF-cx single point with band energies (4 atoms, 3,136 k-points, bands at 361 k-points, spin-polarised): 2.4 min on 16 vCPUs (AMD EPYC).", "Together these used 43 vCPU-hours."]}}